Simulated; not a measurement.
{"property": "adsorption energy", "adsorbate": "MoCl5", "adsorbate_name": "molybdenum pentachloride", "adsorbate_formula": "Cl5Mo", "surface": "bare monoclinic ZrO₂(-111)", "series": ["Adsorption of compounds of Mo on bare monoclinic ZrO₂(-111), changing the ligands", "Adsorption of the compounds MCl5 on bare monoclinic ZrO₂(-111), changing the central atom M", "Adsorption of MoCl5 on bare oxides, changing the oxide", "Adsorption of MoCl5 on monoclinic ZrO₂(-111), changing how the surface is ended"], "definition": "The energy of the slab with one adsorbate, less those of the relaxed clean slab and the free adsorbate, so that a negative one means binding. It has no zero-point, thermal or spin–orbit term.", "method": "Plane-wave PAW DFT, with a dipole correction and Gaussian smearing of 0.01 eV, extrapolated to none. r²SCAN+rVV10 relaxed the slabs at a cutoff of 570 eV with the Γ point. rev-vdW-DF2, RPBE-D3, HSE06-D3 and ωB97M-V are self-consistent single points on those structures, at 510 eV (570 for ωB97M-V). D3 is the dftd3 library's, with zero damping for RPBE and Becke–Johnson damping for HSE06. The free adsorbate is in a box, at Γ. The DFT code's cutoffs are the middle of a smooth edge, and its single points have its search for lower electronic states. Its runs with the adsorbate are spin-polarised, with the total moment held.", "slab": "The slab was cut from the bulk crystal, with 3 trilayers, of which the lowest is held. Its back is bare and relaxed. Its cell has 72 O and 36 Zr, and one adsorbate on one side, which is 0.75 per nm².", "search": "The learned potential PET-MAD with D3 and another learned potential proposed poses from 208 starts and 48 further moves. DFT took a few steps in 13 trials, and went on to relax 3. The search was for the whole molecule, and didn't look for its reactions, whose products may lie much lower. Starts were put in contact, so a barrier may lie between the gas and a structure here.", "known_errors": "Against 25 measured energies of small molecules on bare MgO, TiO₂ and ZnO, r²SCAN+rVV10 passed our check. It missed them by 0.12 eV on average (20% of their mean), always binding too strongly, and changes between like cases by 0.08 eV (23%). The other methods' errors in the energies were 9% in rev-vdW-DF2, 17% in RPBE-D3, 24% in HSE06-D3 and 19% in ωB97M-V. None of those adsorbates had Cl or Mo, so this case counts as unchecked. In 76 adsorptions of molecules on silicon and, less often, its oxide and nitride, mostly weak ones, the mean differences from our values corrected to CCSD(T) were 8% (0.05 eV) for r²SCAN+rVV10, 10% for rev-vdW-DF2, 12% for ωB97M-V, 15% for RPBE-D3 and 17% for HSE06-D3. In 70 random cases, two searches that were at least as thorough as this one differed by over 0.05 eV in five (by up to 1.2 eV, or about 50%), and in a sixth only one of them found a minimum with the molecule whole. So a lower structure is missed in a few per cent or more. In 25 cases, 1.3 to 2 times the area moved the energy by 0.02 eV on average (1%), and 0.19 at most. In 27 cases on nine crystalline faces, a slab half as thick again moved it by 0.01 eV on average (1%) and 0.08 at most, but on rutile TiO₂(110) the thickness moved it by up to 0.3 eV (12%).", "adsorption_energy_eV": {"r²SCAN+rVV10": -3.54, "rev-vdW-DF2": -3.02, "RPBE-D3": -2.92, "HSE06-D3": -3.82, "ωB97M-V": -3.81}, "agreement": "The 5 functionals agree on the sign. They span 0.90 eV, or 25% of r²SCAN+rVV10's value.", "lower_product_from_another_start": {"about": "So in r²SCAN+rVV10 the whole adsorbate is at best metastable. The barrier to this wasn't calculated and may be high, and other products may lie lower.", "binding": "It is split into Cl4Mo (bonded to the surface's O and Zr) and Cl (bonded to the surface's Zr). Within the adsorbate 1 Mo–Cl bond opened. Within the slab 1 Zr–O bond opened.", "energy_from_the_same_zero_eV": {"r²SCAN+rVV10": -3.79, "rev-vdW-DF2": -3.2, "RPBE-D3": -3.13, "HSE06-D3": -4.2, "ωB97M-V": -4.14}}, "log10_of_the_desorption_rate_per_s": {"about": "Only an estimate, which takes the binding energy for the barrier. Its prefactor of 1e16 per second is assumed, and could be off by two or three powers of ten. Each 0.1 eV of error in the energy is about another, and r²SCAN+rVV10 mostly binds too strongly, so the true rate is probably higher, and may lie outside the range. A reaction may come first.", "150 °C": {"r²SCAN+rVV10": -26, "range_over_the_functionals": [-29, -19]}, "300 °C": {"r²SCAN+rVV10": -15, "range_over_the_functionals": [-18, -10]}}, "in_r²SCAN+rVV10": {"geometry": {"about": "A bond here is a distance within 0.4 Å of the sum of two covalent radii, or 0.3 Å with H.", "binding": "Its Mo is bonded to 1 O of the surface; 2 of its Cl are each bonded to 1 Zr of the surface.", "bonds_to_the_surface": {"adsorbate Mo (which had bonds to 5 Cl) to surface O (which had bonds to 2 Zr)": {"ang": [1.79], "bond_index_ICOBI": [1.25]}, "adsorbate Cl (which had bonds to 1 Mo) to surface Zr (which had bonds to 6 O)": {"ang": [2.68, 2.69], "bond_index_ICOBI": [0.38, 0.43]}}, "height_of_its_lowest_Cl_over_the_outermost_O_ang": 1.36, "its_most_changed_bonds_free_and_adsorbed_ang": {"Mo–Cl": [[2.235, 2.54], [2.306, 2.483], [2.222, 2.393], [2.235, 2.276]]}, "largest_move_in_the_slab_but_for_H_ang": {"O": 0.35}, "shortest_distance_to_its_periodic_images_ang": 7.67}, "parts_of_the_energy_eV": {"straining_the_slab": 2.14, "straining_the_adsorbate": 1.75, "joining_the_two_in_those_shapes": -7.43}, "rVV10's_term_within_the_whole_eV": -0.66, "bader_charges_e": {"net_on_the_adsorbate's_atoms": -0.45, "at_its_closest_bonds_before_and_after": {"adsorbate Mo (which had bonds to 5 Cl)": [2.08, 2.25], "surface O (which had bonds to 2 Zr)": [-1.21, -1.07], "adsorbate Cl (which had bonds to 1 Mo)": [-0.46, -0.6], "surface Zr (which had bonds to 6 O)": [2.65, 2.67]}}, "dipole_of_the_free_adsorbate_debye": 0.6, "shift_of_the_vacuum_level_on_adsorption_eV": 0.82, "moments_muB": {"free_adsorbate": 1.0, "clean_slab": 0.0, "slab_with_the_adsorbate": 1.0, "of_which_on_the_adsorbate_by_hirshfeld": 1.03}, "vibrations": {"about": "Harmonic and unscaled. The slab is fixed but for atoms bonded to the adsorbate (unless 6.5 or more times as heavy as their partner), so some modes are partly the slab's. The zero-point change is with all of it fixed. The adsorbed list has only modes with over 12% of their kinetic energy on the adsorbate, so it may lack the Mo–O stretching against the surface, in which mostly the slab's lighter atom moves. Modes against the surface are rough, and those under 100 cm⁻¹ aren't listed.", "free_per_cm": [442, 415, 394, 383, 321, 184, 177, 175, 147, 123], "adsorbed_per_cm": [420, 401, 357, 304, 296, 269, 262, 260, 251, 241, 238, 213, 207, 203, 189, 178, 169, 148, 137, 114, 109], "change_of_zero_point_energy_on_adsorption_eV": 0.03}, "other_relaxed_structures": [{"binding": "Its Mo is bonded to 1 O of the surface; 2 of its Cl are each bonded to 1 Zr of the surface.", "closest_bonds": ["adsorbate Mo (which had bonds to 5 Cl) to surface O (which had bonds to 2 Zr), 1.79 Å", "adsorbate Cl (which had bonds to 1 Mo) to surface Zr (which had bonds to 6 O), 2.61 Å"], "energy_from_the_same_zero_eV": -3.48}], "structure": {"about": "In Å, from the slab's nearest atom, with z along the outward normal.", "cell_ang": [[11.97, 0.0, 0.0], [-4.981, 11.115, 0.0], [0.0, 0.0, 30.0]], "adsorbate": ["Mo 0.08 -0.57 1.70", "Cl -0.46 -0.74 3.90", "Cl -1.66 -2.32 1.40", "Cl 1.85 0.82 2.21", "Cl 1.54 -2.42 1.29", "Cl -1.71 1.23 1.70"], "nearest_atoms_of_the_slab": ["O 0.00 0.00 0.00", "Zr -2.19 -2.71 -1.19", "Zr -1.70 1.28 -0.98", "O -2.78 -0.61 -0.76", "O 2.95 -0.56 -0.66", "O 2.92 -4.42 -0.71", "O -2.73 3.15 -0.60", "Zr 0.98 -3.96 -1.49", "O -0.17 -2.14 -1.51", "O -3.39 -4.32 -0.58", "O -0.92 -4.49 -1.04", "Zr 4.11 -2.50 -0.96", "O -0.25 2.81 -0.97", "Zr 1.18 -0.60 -1.76", "O 2.24 -2.40 -2.28"]}}, "orbital_levels_from_the_vacuum_eV": {"about": "A thin slab's edges differ from a thick crystal's, and may be those of either face. An empty level within 1.2 eV of the vacuum is left out.", "r²SCAN+rVV10": {"clean_slab_over_the_whole_zone": {"highest_filled": -6.85, "lowest_empty": -2.74}, "free_adsorbate": {"highest_filled": -6.44, "lowest_empty": -5.95}, "with_the_adsorbate_on_the_mesh": {"highest_filled": -6.83, "lowest_empty": -5.62, "shares_of_those_on_the_adsorbate": [0.96, 0.82]}}, "HSE06": {"clean_slab_over_the_whole_zone": {"highest_filled": -7.54, "lowest_empty": -2.34}, "free_adsorbate": {"highest_filled": -7.36, "lowest_empty": -5.7}, "with_the_adsorbate_on_the_mesh": {"highest_filled": -7.72, "lowest_empty": -5.31, "shares_of_those_on_the_adsorbate": [0.96, 0.83]}}}, "runs_below": "They are those on the slab with its adsorbate, and any that ran out of memory. The references' had like inputs, and are left out with their warnings. The first steps were stopped after six on purpose, which the DFT code can call a failure.", "run_times": ["relaxations with a learned potential, and not DFT (114 atoms): 25 s on one shared H100.", "search for poses with the learned potential PET-MAD-S 1.6.0 and D3 (114 atoms): 840 s on 16 vCPUs (Intel Xeon).", "r²SCAN+rVV10 first steps from several poses in the DFT code, 4 runs (114 atoms): 304 to 885 s each on 8 vCPUs (AMD EPYC).", "r²SCAN+rVV10 relaxation, 2 runs (114 atoms): 209 to 249 s each on 8 vCPUs (AMD EPYC).", "r²SCAN+rVV10 forces at displaced structures, for vibrations, in the DFT code (114 atoms): 3,814 s on 8 vCPUs (AMD EPYC).", "r²SCAN+rVV10 single point, 3 runs (114 atoms): 293 to 396 s each on 8 vCPUs (AMD EPYC).", "rev-vdW-DF2 and RPBE single points, 2 runs (114 atoms): 326 to 372 s each on 8 vCPUs (AMD EPYC).", "HSE06 single point, 2 runs (114 atoms): 28 to 38 s each on one H200.", "ωB97M-V single point, 2 runs (114 atoms): 77 to 96 s each on one H200."]}